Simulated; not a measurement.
{"formula": "NiGeTe4", "space_group": "P2/m", "property": "band gap", "method": {"name": "HSE06, without phonons or spin–orbit coupling", "program": "dft", "known_error": "In our tests HSE06 closed several narrow gaps, of up to 0.3 eV, and an optical one of 0.75 eV. A zero can also be false where the real crystal has a lower symmetry."}, "notes": ["The calculation keeps the crystal's symmetry, so it could miss a gap that needs orbitals or charges to order, or atoms to pair."], "structure": {"cell": {"a": 6.37, "b": 3.872, "c": 6.654, "beta": 110.89}, "sites": [["Ni", "1a", 0, 0, 0], ["Ge", "1f", 0, 0.5, 0.5], ["Te", "2m", 0.2621, 0, 0.7798], ["Te", "2n", 0.2434, 0.5, 0.2266]], "relaxed_in": "r²SCAN+rVV10", "starting_structure": "a calculated one from the Alexandria database"}, "values": {"band_gap_eV": 0.0, "band_gap_with_spin_orbit_eV": null}, "ground_state": {"method": "r²SCAN+rVV10", "program": "dft", "energy_above_hull_meV_per_atom": 88, "band_gap_eV": 0.0, "band_gap_with_spin_orbit_eV": 0.0, "magnetic_order": "none"}, "notes_on_the_results": {"notes": ["HSE06 with spin–orbit coupling wasn't run, since so plain a metal would have no gap with it either."]}, "run_times": {"this_property": ["HSE06 single point with band energies (6 atoms, 96 k-points, bands at 10 k-points): 32 s on 16 vCPUs (Intel Xeon).", "HSE06 single point (6 atoms, 96 k-points): 15 s on 16 vCPUs (AMD EPYC).", "Together these used 13 vCPU-minutes."]}}